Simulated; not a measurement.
{"title": "HF breaking the Ge–Si back bond of (*Ge)(*Si)(*SiF)GeF, on Si₀.₅Ge₀.₅(100)-(2×1), with one F on each dimer atom, at site 5", "sort": "cleavage of a back bond", "process": "chemical etching, by neutral molecules or atoms in a vacuum, with no ions, light or solvent", "equation": "(*Ge)(*Si)(*SiF)GeF + HF(g) → (*Ge)(*SiF)GeF₂ + *SiH", "notation": "A star marks an atom that is bound to the rest of the solid, a dot a dangling bond, and (g) one molecule or atom in the gas.", "surface": "Si₀.₅Ge₀.₅(100)-(2×1), with one F on each dimer atom. It was made from the H-ended face, with F in place of each H.", "molecules": ["HF, hydrogen fluoride"], "series": [{"series": "A molecule breaks one of a surface atom's bonds (the proton's relay: none; the surface: Si₀.₅Ge₀.₅(100)-(2×1), with one F on each dimer atom; the site: 5; the bond: to *Si (a back bond); the atom's end groups: F; the atom's bonds to the solid: 3)", "what_changes": "the etchant", "here": "HF"}, {"series": "A molecule breaks one of a surface atom's bonds (the etchant: HF; the proton's relay: none; the surface: Si₀.₅Ge₀.₅(100)-(2×1), with one F on each dimer atom; the site: 5; the atom's end groups: F; the atom's bonds to the solid: 3; the kind of bond: one to the solid)", "what_changes": "the bond", "here": "to *Si (a back bond)"}, {"series": "A molecule breaks one of a surface atom's bonds (the etchant: HF; the proton's relay: none; the atom's end groups: F; the atom's bonds to the solid: 3; the kind of bond: one to the solid)", "what_changes": "the surface and its site, and where an atom has unlike bonds the one that breaks", "here": "Si₀.₅Ge₀.₅(100)-(2×1), with one F on each dimer atom; site 5; (*Ge)(*Si)(*SiF)GeF; bond to *Si (a back bond)"}, {"series": "A molecule breaks one of a surface atom's bonds (the etchant: HF; the proton's relay: none; the surface: Si₀.₅Ge₀.₅(100)-(2×1), with one F on each dimer atom; the site: 5; the atom's end groups at first: F; the kind of bond: one to the solid; the earlier steps' gas: F₂)", "what_changes": "the number of earlier steps on that atom, and where an atom has unlike bonds the one that breaks", "here": "0, (*Ge)(*Si)(*SiF)GeF, bond to *Si (a back bond)"}, {"series": "A molecule breaks one of a surface atom's bonds (the etchant: HX; the proton's relay: none; the surface: Si₀.₅Ge₀.₅(100)-(2×1), with one X on each dimer atom; the site: atom 54, (*Ge)(*Si)(*SiX)GeX; the bond: to *Si (a back bond); the atom's end groups: X; the atom's bonds to the solid: 3)", "what_changes": "the halogen X", "here": "F"}], "method": {"slab": "The slab was cut from the bulk crystal, with 7 atomic layers and an H-capped back. The lowest 2 layers and their H are held. For this record DFT relaxed all but the 32 held atoms of the slab's 80 (Ge₂₈Si₂₈H₁₆F₈), in a periodic cell of 11.07 by 11.07 Å at 90° (1.22 nm²) that is 25 Å high. The cell's sides and the held atoms' places were set beforehand, with our DFT code, another plane-wave PAW code.", "dft": "Plane-wave PAW DFT in VASP 6.6.1, with a cutoff of 500 eV, a 2×2 mesh of k-points shifted from Γ by 0.5 and 0.5 of a step, Gaussian smearing of 0.01 eV and a dipole correction. Each gas is one molecule in a box, at the same cutoff. The PAW datasets are VASP's F_GW_new, Ge_GW, Ge_d, H_GW and Si, whose projectors are applied in real space on slabs. Of an element's two, the one with the d shell as valence is for its atoms in the bonds that the search named, those that leave, those bound to N, O or F before the step, and a gas's. Structures were converged on r²SCAN+rVV10's own forces, to 0.03 eV/Å unless a doubt says otherwise, by our optimiser, in which a learned potential only chooses the next point. Each energy is then a single point from a fresh start, with its total moment held at a whole number. Where a closed shell on a slab had orbitals that polarise easily, or a narrow gap, a start with opposed moments was tried too, and a triplet if that won, if the gap was narrow or, in r²SCAN+rVV10, if one atom had filled and empty levels close together. A molecule with a small gap was tried at other total moments. Other methods began from r²SCAN+rVV10's moments, and on a slab kept an open shell's total. The lowest state is given, and that search can miss a lower one. The values in HSE06-D3(BJ), rev-vdW-DF2 and RPBE are such single points on r²SCAN+rVV10's structures, and not those methods' own minima or saddles. RPBE has no dispersion term, so can put a state that dispersion binds, as it does a large adsorbed molecule, far too high. Short launches in RPBE start each run, seed its spins, and print the charges of r²SCAN+rVV10's orbitals, which they then hold still. Their energies and forces, of which VASP can warn, aren't used. HSE06's exact exchange is on VASP's coarser grid (PRECFOCK = Fast), which by an estimate puts about 1% of such cases off by 0.02 to 0.05 eV, or over 10% of a small value.", "search": "Paths were searched with the potential PET-MAD (PET-MAD-S 1.6, learned from r²SCAN without spin), with D3(BJ) added. From 1 choice of reacting atoms it relaxed 96 poses with the bonds half made, tried to climb from 2 of them to saddles, and drove the bonds from 10 other starts, and found 9 paths, repeats included. 2 of the lowest paths were then tried in DFT. The record gives one that runs downhill from the gas if there is one, and otherwise the lowest, preferring those without side reactions. Each saddle has a negative curvature in DFT, and was followed down on both sides. A lower path, or another reaction altogether, may exist. Any barrier between the gas and the path's start wasn't searched for in DFT. Beside those counts, a second search from 21 new starts, with another learned potential, offered DFT one further path. The lowest product was also sought by a second search, from new starts.", "clusters": "A value “on a cluster” is the slab's in HSE06-D3(BJ), plus the named method's less HSE06-D3(BJ)'s on H16F2Ge3Si6, which is cut from each structure around the reacting atoms, with H on its 15 cut bonds. A gas is its own cluster. Those runs are PySCF's, all-electron and scalar-relativistic (X2C), with density fitting and no counterpoise correction. The functionals are in x2c-TZVPPall with added diffuse functions, and the VV10 and rVV10 terms are evaluated on densities that were converged without them. Whatever the cluster leaves out, such as most of a molecule's binding by dispersion, stays the hybrid's. As a test of the cut, the change from r²SCAN+rVV10 to HSE06-D3(BJ) in the barrier differs by 0.00 eV between cluster and slab, or 0% of that value. In six steps of deposition, ωB97M-V's values on a cluster lay a mean 0.07 eV (6%) from its values on the whole slab in our DFT code, mostly binding more, and 0.19 eV (25%) for one adsorption.", "zero_point_terms": "They are harmonic, from the vibrations of 10 atoms at and around the reacting bonds, with all the others held. DFT's are from central differences of 0.03 Å, which soften the turning of an X–H, so that a free H₂'s or HF's reads up to about 200i cm⁻¹. "}, "known_errors": ["Where 17 saddles from the same search were set against experiments, mostly for small molecules on silicon and metals, r²SCAN+rVV10's energy from the gas was off by 0.38 eV on average (70% of their mean size), and too low in 16. Against seven measured activation energies of eliminations from silanes, halodisilanes and germanes in the gas, r²SCAN+rVV10 with zero-point terms was off by 0.18 eV on average (8%), and missed our mark on the changes between like reactions (0.28 eV off, or about 100% of their mean size). On those molecules ωB97M-V (7%) and CCSD(T) (5%) met our marks. The highest step of one atom's removal didn't predict the measured activation energies of eight whole etches of Si and SiO₂, and missed our mark. Three of those, all by halogens or their atoms, had a stage for which no path to a stable product was found, and the other five were off by 0.8 eV on average (about 80%). These checks, and any counts of repeated searches, are from calculations in our DFT code, another code. The quickest 26 of 28 steps that were searched afresh in both codes had the same sort of outcome, though in one a search found only a part of the path. Their r²SCAN+rVV10 barriers and other energies differed by a mean 0.018 eV (under 2%), and by at most 0.05 eV but for two reaction energies (0.13 and 0.28 eV), whose searches probably found different products. The other 2 weren't compared.", "In a random 44 steps with a whole barrier, a harder search from another seed moved that by a mean 0.04 eV (3%), and lowered no highest saddle by over 0.05 eV, but in two it found only a barrier 0.3 or 0.5 eV (5 or 48%) higher. Of eight with a partial or stray path, it lowered one by 1.05 eV (75% of those barriers' mean). Of 11 with no barrier, it gave a saddle in one. ", "Energies are electronic ones, extrapolated to no smearing, with no zero-point, thermal or entropy terms and no spin–orbit coupling. They hold for this slab and coverage, and the slab's size wasn't varied for this case."], "doubts": ["The alloy is one random arrangement, with each layer half Ge and every dimer Si–Ge, whereas Ge gathers at a real face."], "reacting_bonds": {"mechanism_searched": "The reacting Ge atom gains F, and the Si atom from which it parts gains H.", "site_and_mechanism": "directly", "bonds_to_form": ["Ge54–F81", "Si43–H82"], "bonds_to_break": ["F81–H82", "Ge54–Si43"]}, "outcome": "One saddle was found on the path.", "values": [{"quantity": "barrier", "definition": "The energy of the saddle less that of the path's start.", "eV": {"r²SCAN+rVV10": 1.83, "HSE06-D3(BJ)": 1.97, "rev-vdW-DF2": 1.74, "RPBE": 1.76, "ωB97M-V on a cluster": 2.06}, "agreement": "The slab's 3 methods with dispersion span 0.23 eV, or 13% of r²SCAN+rVV10's value.", "zero_point_term_to_add_eV": {"r²SCAN+rVV10": -0.13}}, {"quantity": "saddle's energy from the gas", "definition": "The energy of the saddle less that of the reactants apart. It's negative where the saddle lies below the gas's level.", "eV": {"r²SCAN+rVV10": 1.23, "HSE06-D3(BJ)": 1.5, "rev-vdW-DF2": 1.23, "RPBE": 1.63, "ωB97M-V on a cluster": 1.55}, "agreement": "The slab's 3 methods with dispersion agree on the sign, and span 0.27 eV, or 22% of r²SCAN+rVV10's value. RPBE, without dispersion, has the same sign as r²SCAN+rVV10.", "zero_point_term_to_add_eV": {"r²SCAN+rVV10": -0.06}}, {"quantity": "reverse barrier", "definition": "The energy of the saddle less that of the path's end.", "eV": {"r²SCAN+rVV10": 1.28, "HSE06-D3(BJ)": 1.29, "rev-vdW-DF2": 1.2, "RPBE": 1.23, "ωB97M-V on a cluster": 1.5}, "agreement": "The slab's 3 methods with dispersion span 0.09 eV, or 7% of r²SCAN+rVV10's value.", "zero_point_term_to_add_eV": {"r²SCAN+rVV10": -0.07}}, {"quantity": "adsorption energy", "definition": "The energy of the path's start less that of the reactants apart. It's negative where the gas binds, before it reacts. Only places near the reacting sites were searched.", "eV": {"r²SCAN+rVV10": -0.6, "HSE06-D3(BJ)": -0.47, "rev-vdW-DF2": -0.52, "RPBE": -0.13, "ωB97M-V on a cluster": -0.51}, "agreement": "The slab's 3 methods with dispersion agree on the sign, and span 0.13 eV, or 22% of r²SCAN+rVV10's value. RPBE, without dispersion, has the same sign as r²SCAN+rVV10.", "zero_point_term_to_add_eV": {"r²SCAN+rVV10": 0.07}}, {"quantity": "reaction energy", "definition": "The energy of the path's end less that of the reactants apart. It's negative where the step releases energy. The product is the minimum in which this path ends, and may not be the lowest.", "eV": {"r²SCAN+rVV10": -0.05, "HSE06-D3(BJ)": 0.21, "rev-vdW-DF2": 0.03, "RPBE": 0.4, "ωB97M-V on a cluster": 0.06}, "agreement": "The slab's 3 methods with dispersion disagree on the sign, and span 0.26 eV. RPBE, without dispersion, has the opposite sign to r²SCAN+rVV10. ωB97M-V on a cluster has the opposite sign to r²SCAN+rVV10.", "zero_point_term_to_add_eV": {"r²SCAN+rVV10": 0.01}}], "rate_constants": {"about": "log₁₀ of rates in s⁻¹ over one saddle at one site, by harmonic transition-state theory. Each takes its method's energies, and r²SCAN+rVV10's quantum vibrations of the atoms that the zero-point terms cover, with those under 50 cm⁻¹ raised to that. The spread is that of the methods with dispersion. It isn't the whole error, since tunnelling, other paths, anharmonic motion and the other atoms' entropy are left out. None is given where a barrier is too low for the theory, or from a molecule that the method binds by under 3kT. They haven't been checked against measurements, and aren't rates of growth or etching.", "tables": [{"of": "From the gas over the saddle. It's for a free site and an ideal gas at 1 Torr, and holds while adsorbed molecules mostly desorb again. None is given where they would mostly fill the site.", "rates": [{"celsius": 25, "log10_per_second": {"r²SCAN+rVV10": -16.8, "HSE06-D3(BJ)": -21.4, "rev-vdW-DF2": -16.7, "RPBE": -23.6, "ωB97M-V on a cluster": -22.3}, "spread_in_decades": 5.6}, {"celsius": 250, "log10_per_second": {"r²SCAN+rVV10": -8.4, "HSE06-D3(BJ)": -11.0, "rev-vdW-DF2": -8.4, "RPBE": -12.3, "ωB97M-V on a cluster": -11.5}, "spread_in_decades": 3.1}, {"celsius": 600, "log10_per_second": {"r²SCAN+rVV10": -3.8, "HSE06-D3(BJ)": -5.4, "rev-vdW-DF2": -3.8, "RPBE": -6.1, "ωB97M-V on a cluster": -5.7}, "spread_in_decades": 1.9}]}, {"of": "From the path's start over the saddle. The molecule can desorb instead, so this doesn't rank gases by how readily they react.", "rates": [{"celsius": 25, "log10_per_second": {"r²SCAN+rVV10": -16.3, "HSE06-D3(BJ)": -18.7, "rev-vdW-DF2": -14.9, "RPBE": null, "ωB97M-V on a cluster": -20.2}, "spread_in_decades": 5.3}, {"celsius": 250, "log10_per_second": {"r²SCAN+rVV10": -3.9, "HSE06-D3(BJ)": -5.3, "rev-vdW-DF2": -3.1, "RPBE": null, "ωB97M-V on a cluster": -6.1}, "spread_in_decades": 3.0}, {"celsius": 600, "log10_per_second": {"r²SCAN+rVV10": 2.7, "HSE06-D3(BJ)": 1.9, "rev-vdW-DF2": 3.2, "RPBE": null, "ωB97M-V on a cluster": 1.4}, "spread_in_decades": 1.8}]}, {"of": "Backwards from the path's end over the saddle.", "rates": [{"celsius": 25, "log10_per_second": {"r²SCAN+rVV10": -7.9, "HSE06-D3(BJ)": -8.0, "rev-vdW-DF2": -6.5, "RPBE": -7.0, "ωB97M-V on a cluster": -11.5}, "spread_in_decades": 5.0}, {"celsius": 250, "log10_per_second": {"r²SCAN+rVV10": 1.0, "HSE06-D3(BJ)": 1.0, "rev-vdW-DF2": 1.8, "RPBE": 1.5, "ωB97M-V on a cluster": -1.1}, "spread_in_decades": 2.9}, {"celsius": 600, "log10_per_second": {"r²SCAN+rVV10": 5.8, "HSE06-D3(BJ)": 5.8, "rev-vdW-DF2": 6.3, "RPBE": 6.1, "ωB97M-V on a cluster": 4.6}, "spread_in_decades": 1.7}]}]}, "notes": ["A separate search over sites and conformers found no product of this equation alone that lies more than 0.05 eV below this path's."], "states": {"about": "All of these are r²SCAN+rVV10's, unless a key names another method. An atom's number is its place in the cell, and a bonded neighbour is any atom within about 1.3 times the sum of the covalent radii, which at a saddle can be a mere contact. Energies count from the surface before the step, with any arriving gas far away. An imaginary wavenumber is from DFT's curvature along a direction that the optimiser's model gave, so its size is roughly a lower limit. Stiff vibrations are the harmonic ones above 1300 cm⁻¹, of the atoms around the reacting bonds alone. A slab's gap and edges are those of the whole thin slab at its k-points, surface states and underside included, so they aren't the material's own. Those points omit Γ, so they can overstate even the slab's gap, and serve only to compare states. Where a molecule has no bound empty level, its LUMO is a state of its box. The dipole is the whole cell's, and is positive where its positive end is on top. Bader's charges are left out where their basins were doubtful, and on a slab with covalent bonds between like atoms, where their signs can mislead. Hirshfeld's are on another scale, and are usually several times smaller. ", "in_order": [{"state": "the surface before the step", "is": "a minimum", "lengths_Å": {"Ge54–Si43": 2.4}, "bonded_neighbours_Å": {"Si43": "Si51 2.34, Si35 2.37, Si34 2.37, Ge54 2.40", "Ge54": "F78 1.75, Si43 2.40, Si55 2.47, Ge46 2.44"}, "hirshfeld_charges_e": {"Si43": -0.01, "Ge54": 0.19}, "gap_eV": {"r²SCAN+rVV10": 1.41, "HSE06-D3(BJ)": 1.82}, "band_edges_from_the_vacuum_eV": {"r²SCAN+rVV10": {"highest_filled": -7.05, "lowest_empty": -5.64}, "HSE06-D3(BJ)": {"highest_filled": -7.38, "lowest_empty": -5.55}}, "dipole_e_Å": -1.4}, {"state": "the arriving gas", "is": "a molecule of HF", "lengths_Å": {"F81–H82": 0.92}, "stiff_vibrations_per_cm": [4055], "bonded_neighbours_Å": {"F81": "H82 0.92", "H82": "F81 0.92"}, "hirshfeld_charges_e": {"F81": -0.22, "H82": 0.22}, "homo_lumo_gap_eV": {"r²SCAN+rVV10": 9.72, "HSE06-D3(BJ)": 10.73}}, {"state": "the path's start", "is": "a minimum", "energy_eV": -0.6, "lengths_Å": {"Ge54–F81": 3.64, "Si43–H82": 3.86, "F81–H82": 0.95, "Ge54–Si43": 2.4}, "stiff_vibrations_per_cm": [3516], "bonded_neighbours_Å": {"Si43": "Si51 2.34, Si35 2.37, Si34 2.38, Ge54 2.40", "Ge54": "F78 1.75, Si43 2.40, Si55 2.47, Ge46 2.44", "F81": "H82 0.95", "H82": "F81 0.95"}, "hirshfeld_charges_e": {"Si43": 0.0, "Ge54": 0.2, "F81": -0.18, "H82": 0.15}, "gap_eV": {"r²SCAN+rVV10": 1.41, "HSE06-D3(BJ)": 1.82}, "dipole_e_Å": -1.29}, {"state": "the saddle", "is": "a saddle", "energy_eV": 1.23, "lengths_Å": {"Ge54–F81": 1.97, "Si43–H82": 1.9, "F81–H82": 1.1, "Ge54–Si43": 3.0}, "angles_deg": {"H82–F81–Ge54": 83, "Si43–Ge54–F81": 70, "F81–H82–Si43": 162, "Ge54–Si43–H82": 45}, "imaginary_wavenumber_per_cm": 588, "stiff_vibrations_per_cm": [1439], "bonded_neighbours_Å": {"Si43": "H82 1.90, Si51 2.33, Si34 2.37, Si35 2.37", "Ge54": "F78 1.77, F81 1.97, Ge46 2.43, Si55 2.45", "F81": "H82 1.10, Ge54 1.97", "H82": "F81 1.10, Si43 1.90"}, "hirshfeld_charges_e": {"Si43": -0.06, "Ge54": 0.29, "F81": -0.1, "H82": 0.07}, "gap_eV": {"r²SCAN+rVV10": 1.31, "HSE06-D3(BJ)": 1.72}, "dipole_e_Å": -1.37}, {"state": "the path's end", "is": "a minimum", "energy_eV": -0.05, "lengths_Å": {"Ge54–F81": 1.74, "Si43–H82": 1.49, "F81–H82": 2.38, "Ge54–Si43": 3.53}, "stiff_vibrations_per_cm": [2186], "bonded_neighbours_Å": {"Si43": "H82 1.49, Si34 2.34, Si51 2.34, Si35 2.36", "Ge54": "F81 1.74, F78 1.77, Si55 2.44, Ge46 2.49", "F81": "Ge54 1.74", "H82": "Si43 1.49"}, "hirshfeld_charges_e": {"Si43": 0.05, "Ge54": 0.35, "F81": -0.21, "H82": -0.08}, "gap_eV": {"r²SCAN+rVV10": 1.52, "HSE06-D3(BJ)": 1.94}, "dipole_e_Å": -1.47}]}, "structures": {"about": "Positions in Å of the reacting groups and the atoms that hold them, with the vacuum along +z. The minima and saddles are r²SCAN+rVV10's. The slab is periodic in its plane, so two bonded atoms may be printed a cell apart.", "the path's start": "Si34 5.53 8.31 12.63; Si35 2.77 11.05 12.41; Si43 4.12 9.76 13.88; Ge46 1.31 6.96 13.97; Si51 5.01 11.51 15.16; Ge54 2.26 8.89 15.11; Si55 0.49 10.62 15.10; F78 2.65 8.53 16.77; F81 5.74 8.42 16.06; H82 6.56 8.39 16.54", "the saddle": "Si34 5.54 8.34 12.63; Si35 2.76 10.99 12.46; Si43 4.10 9.70 13.92; Ge46 1.26 6.90 13.92; Si51 5.03 11.49 15.10; Ge54 1.67 8.78 15.41; Si55 0.32 10.80 15.10; F78 0.70 8.21 16.78; F81 3.25 8.70 16.58; H82 3.78 9.02 15.67", "the path's end": "Si34 5.61 8.31 12.54; Si35 2.76 11.03 12.39; Si43 4.22 9.76 13.75; Ge46 1.25 6.95 14.07; Si51 5.01 11.46 15.15; Ge54 1.49 8.76 15.75; Si55 0.28 10.80 15.13; F78 0.25 8.17 16.87; F81 2.85 8.88 16.81; H82 3.38 8.79 14.50"}, "run_times": ["search for the step's paths with the learned potential PET-MAD and D3(BJ) (82 atoms): 1,373 s on 16 vCPUs (AMD EPYC).", "starts for a second search with the learned potential PET-MAD and D3(BJ) (82 atoms): 275 s on 8 vCPUs (AMD EPYC).", "searches for saddles and their ends with a learned potential, and not DFT (82 atoms): 40 s on one shared H100.", "single points on a second search's paths with the learned potential PET-MAD and D3(BJ) (82 atoms): 35 s on 4 vCPUs (AMD EPYC).", "search for the lowest product with the learned potential PET-MAD and D3(BJ) (82 atoms): 188 s on 16 vCPUs (AMD EPYC).", "first guesses at the step's saddles with the learned potential PET-MAD and D3(BJ) (82 atoms): 181 s on 16 vCPUs (Intel Xeon).", "relaxations with a learned potential, and not DFT (82 atoms): 33 s on one shared H100.", "checks of the proposed structures with the learned potential PET-MAD and D3(BJ) (82 atoms): 17 s on 8 vCPUs (AMD EPYC).", "single points of a molecule or a capped cluster in HSE06-D3(BJ), ωB97M-V, r²SCAN+rVV10, in a triple-zeta basis, in PySCF, 4 runs (25 to 27 atoms): 239 to 423 s each on 16 vCPUs (AMD EPYC).", "single points of a molecule or a capped cluster in HSE06-D3(BJ), ωB97M-V, r²SCAN+rVV10, in a triple-zeta basis, in PySCF (2 atoms): 10 s on 8 vCPUs (AMD EPYC)."]}